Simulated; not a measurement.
{"formula": "Ag3ReBr8", "space_group": "C222", "property": "relaxed structure and formation energy", "method": {"name": "r²SCAN+rVV10", "program": "dft"}, "notes": ["The values with spin–orbit coupling rest on a further run, with no atom moved and the spins started along c. All the others leave it out.", "The hull is built from a list of measured and predicted phases of these elements, in the same method. Most of those were relaxed by a learned potential and then loosely by DFT, which in a few left the potential's cell as it was.", "In our tests the cohesive energies of 22 transition metals missed by 0.4 eV per atom on average, and a compound carries its elements' errors in proportion.", "The states at the Fermi level are averaged over about 0.1 eV.", "A label such as Ag1 counts that element's sites, in the structure's order.", "The formation energy is relative to fcc Ag, hcp Re and solid Br₂.", "Our list of phases has no other structure of this formula, so none was compared.", "Without a U, r²SCAN+rVV10 can turn an insulating oxide or halide with moments into a metal.", "The magnetic orders were compared without spin–orbit coupling, which is strong on Re, and can change which is lowest.", "r²SCAN+rVV10 can give a metal moments that are too large, or that the real one lacks, and can choose the wrong order."], "structure": {"cell": {"a": 7.439, "b": 11.121, "c": 8.101}, "sites": [["Ag", "2a", 0, 0, 0], ["Ag", "4k", 0.25, 0.25, 0.7621], ["Re", "2d", 0, 0, 0.5], ["Br", "4g", 0, 0.2381, 0], ["Br", "4h", 0, 0.2271, 0.5], ["Br", "8l", 0.2417, -0.0048, 0.7159]], "relaxed_in": "r²SCAN+rVV10", "before_relaxation": {"source": "a calculated one from the Alexandria database", "space_group": "C222", "cell": {"a": 7.629, "b": 11.802, "c": 8.37}, "sites": [["Ag", "2a", 0, 0, 0], ["Ag", "4k", 0.25, 0.25, 0.7641], ["Re", "2d", 0, 0, 0.5], ["Br", "4g", 0, 0.2197, 0], ["Br", "4h", 0, 0.2142, 0.5], ["Br", "8l", 0.2337, 0.0039, 0.7112]]}}, "values": {"formation_energy_eV_per_atom": -0.385, "energy_above_hull_meV_per_atom": 19, "cohesive_energy_eV_per_atom": 2.83, "band_gap_eV": 0.0, "states_at_fermi_level_per_eV_per_atom": 0.41, "unenhanced_sommerfeld_coefficient_mJ_per_K2_per_mol_of_atoms": 0.97, "density_g_per_cm3": 5.69, "volume_Å3_per_atom": 27.92, "magnetic_order": "antiferromagnetic", "kind_of_order_is_decided_in_this_method": true, "net_moment_μB_per_formula_unit": 0.0, "formation_energy_with_spin_orbit_eV_per_atom": -0.377, "band_gap_with_spin_orbit_eV": 0.0, "states_at_fermi_level_with_spin_orbit_per_eV_per_atom": 0.41, "dimensions_of_bonding": 3, "is_polar": false, "nearest_neighbours_Å": {"Re–Br": 2.51, "Ag–Br": 2.65}, "neighbours": {"Ag1": "6 Br (2 at 2.65 and 4 at 2.92 Å) [AgBr₆ octahedron, uneven bonds, angles 76 to 104°]", "Ag2": "6 Br (2 at 2.68, 2 at 2.83 and 2 at 2.86 Å) [AgBr₆ octahedron, angles 78 to 99°]", "Re": "6 Br (4 at 2.51 and 2 at 2.53 Å) [ReBr₆ octahedron]", "Br1": "3 Ag (1 at 2.65 and 2 at 2.68 Å)", "Br2": "1 Re at 2.53 Å and 2 Ag at 2.83 Å", "Br3": "1 Re at 2.51 Å and 2 Ag at 2.86 and 2.92 Å"}, "shortest_distances_of_other_pairs_Å": {"Ag–Ag": 3.86, "Ag–Re": 3.96}, "lowest_mixture_of_other_formulas": [{"formula": "Ag5Br6", "space_group": "C2/m", "share_of_atoms": 0.393, "formation_energy_eV_per_atom": -0.418, "structure_is_from": "Alexandria"}, {"formula": "Ag2ReBr6", "space_group": "R-3", "share_of_atoms": 0.321, "formation_energy_eV_per_atom": -0.43, "structure_is_by_analogy": true}, {"formula": "ReBr5", "space_group": "P-1", "share_of_atoms": 0.286, "formation_energy_eV_per_atom": -0.356, "structure_is_from": "OQMD"}], "energy_above_that_mixture_meV_per_atom": 19}, "notes_on_the_results": {"notes": ["DFT reaches this structure both by itself and after a learned potential has taken the relaxation's first steps. No distortion of lower symmetry was looked for, except any that an order of spins or orbitals brings, so the crystal may be unstable against one.", "Through its 6 Br, Ag1 shares edges with 4 Ag and 2 Re. Through its 6 Br, Ag2 shares edges with 2 Ag and 2 Re, and corners with 4 Ag (Ag–Br–Ag 170 to 174°). Through its 6 Br, Re shares edges with 6 Ag.", "Its Fermi level lies about 0.5 eV below a gap of about 0.6 eV, with 2 holes between them for every 24 atoms."], "on_the_method": {"known_error": "On compounds with a large volume per atom in our tests, it missed measured formation enthalpies by 0.06 eV per atom and volumes by 1.7% on average. Its competing phases and elements may have used any of our builds. Put on one zero, their energies agreed within 0.13 meV per atom in nine of ten, but about one magnetic run in fifty ended in another state."}}, "run_times": {"relaxation_and_ground_state": ["The learned potential PET-MAD, first guess at the structure, which DFT may not use (12 atoms): 11 s on 4 vCPUs (AMD EPYC).", "r²SCAN+rVV10 single point, 9 runs (12 atoms): from 19 s (60 k-points, light settings) to 41 s (60 k-points, spin-polarised, light settings) on 4 vCPUs (Intel Xeon), summing to 4.8 min.", "r²SCAN+rVV10 single point, 12 runs (spin-polarised): from 10 s (24 atoms, 36 k-points, light settings) to 2.8 min (24 atoms, 144 k-points) on 16 vCPUs, summing to 7.9 min.", "r²SCAN+rVV10 relaxation, 3 runs (12 atoms, spin-polarised): from 18 s (48 k-points, 2 steps) to 32 s (128 k-points, 6 steps) on 16 vCPUs (Intel Xeon), summing to 69 s.", "r²SCAN+rVV10 single point with band energies (24 atoms, 144 k-points, bands at 89 k-points, spin-polarised): 1.7 min on 16 vCPUs (AMD EPYC).", "r²SCAN+rVV10 single point with density of states (24 atoms, 36 k-points, 288-point k-mesh for the density of states, spin-polarised): 95 s on 16 vCPUs (Intel Xeon).", "r²SCAN+rVV10+SOC single point with density of states (24 atoms, 36 k-points, 288-point k-mesh for the density of states): 76 s on 16 vCPUs (AMD EPYC).", "Together these used 4.0 vCPU-hours."]}}